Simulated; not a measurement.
{"formula": "PuTe", "space_group": "Fm-3m", "property": "phonon-limited electrical resistivity", "method": {"name": "An attempt at harmonic phonons and their coupling to each spin's electrons by linear response in PBEsol, without spin–orbit coupling", "program": "dft", "known_error": "It leaves out magnons and disorder of the spins, and in our tests it gave 0.24 to 0.79 times the measured resistivities of seven magnets that are ordered at 300 K, and Fe's current a polarisation of 21%, against 77% measured in a film (arXiv:2412.20531), but no crystal in those tests has f electrons among its bands."}, "notes": ["The second relaxation and the linear response have no dispersion forces.", "It's in PBEsol since we don't run r²SCAN's linear response on magnets.", "The remaining notes are on the crystal's structure and ground state.", "A partly filled 5f shell has several states in r²SCAN, and a calculation can end in one that is up to 0.1 eV per atom above the lowest, with another gap and another ranking of the magnetic orders. In our tests, r²SCAN's volumes for metals with moments on plutonium ran from 6% too small to 10% too large.", "The ground state's moments on plutonium are the spins alone, without the orbital moments that spin–orbit coupling brings. The real moments on plutonium, and their order, may be quite different, and in many such metals they vanish.", "DFT can miss strong correlation in the 5f bands of plutonium, so the real states at the Fermi level may be quite different.", "r²SCAN+rVV10 can give a metal moments that are too large, or that the real one lacks, and can choose the wrong order."], "caution": "The crystal's structure or ground state is in some doubt; see the notes after the results.", "values": {"resistivity_300K_microohm_cm": null}, "structure": {"cell": {"a": 6.293}, "sites": [["Pu", "4a", 0, 0, 0], ["Te", "4b", 0.5, 0.5, 0.5]], "relaxed_in": "r²SCAN+rVV10", "starting_structure": "a measured one from the Crystallography Open Database"}, "ground_state": {"method": "r²SCAN+rVV10", "program": "dft", "energy_above_hull_meV_per_atom": 0, "magnetic_order": "antiferromagnetic"}, "notes_on_the_results": {"notes": ["No value is given. It is a semimetal or a poor metal, with a plasma energy of 1.02 eV and 4.86 states per eV per atom in PBEsol for both spins together, whose few or slow carriers depend too much on the functional and the mesh. For the linear response, the crystal was first relaxed again in PBEsol, where its volume is 6.6% smaller and its space group becomes R-3m. The moments within its atoms' spheres are 3% below the ground state's. PBEsol treats the f electrons of Pu as ordinary band electrons, which is wrong where they are nearly localised.", "The Fermi surface's mesh misses too much of each spin's carriers to share the current between the spins.", "The remaining notes are on the crystal's structure and ground state.", "Its volume ends 7% larger than in the measured structure from which it began, which is beyond the usual error.", "A distortion to a lower symmetry strains the crystal by up to 2.8%, which is averaged out in the structure that is given."]}, "run_times": {"this_property": ["PBEsol single point (4 atoms, 72 k-points, spin-polarised): 9 s on 4 vCPUs (Intel Xeon).", "PBEsol relaxation, 2 runs (4 atoms, spin-polarised): 17 s (288 k-points, 8 steps) and 2.0 min (1,944 k-points, 5 steps) on 16 vCPUs.", "PBEsol DFPT electron–phonon coupling with its ground state and Boltzmann resistivity (4 atoms, 432 k-points, 16-point q-mesh, 8,192-point fine k- and q-mesh, spin-polarised): 11 min on 60 vCPUs (Intel Xeon).", "Together these used 12 vCPU-hours."]}}